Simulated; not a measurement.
{"formula": "SiC", "space_group": "P6_3mc", "property": "point defect", "of": {"defect": "N on C's site"}, "method": {"name": "r²SCAN supercell at one k-point, searched from several starting structures in PBEsol, corrected for its size, and set against HSE06's band edges, with the energies of the states that are stable or nearly so from a larger supercell of 156 atoms", "program": "VASP 6.6.1, with our DFT code for the band edges and the permittivity, and pydefect 0.10.1 for the correction", "known_error": "Twenty donors' levels were 0.15 eV from measured ones on average, but the seven deeper than 0.1 eV were 0.4 off and the worst 1.4; formation energies were 0.5 eV off for Schottky and Frenkel pairs, nearly all in halides, and a like calculation of neutral oxygen vacancies was 0.8 eV off; those tests had no larger supercell."}, "notes": ["Charges from +1 to −1 were calculated, in a supercell of 64 atoms whose images lie 9.6 Å apart. There, at one mean-value k-point, away from Γ, VASP relaxed eight defect structures with PBEsol, and then, with r²SCAN, the best at each charge that the defect held. A relaxation stops, often at its first step in the second functional, once it is predicted to gain under 4 meV more in the first or 8 meV in the second, and that gain is counted. One that runs out of steps may have up to 50 meV left. The size correction (after Kumagai and Oba) uses a static permittivity of 9.6 to 10.7 by axis.", "A DX centre isn't ruled out, since the search has missed that deep state of charge −1 in other such donors. Only the nearest neighbours are listed, so longer bonds may be left out. HSE06 often makes so wide a gap too narrow, by a few tenths of an eV or, in the widest, by over 2 eV, so levels may lie further from one edge or both than is given, and one just inside the true gap may be missed. The edges' error also passes into the formation energies of charged states, and of those with a shallow or localised carrier.", "The remaining notes are on the crystal's structure and ground state.", "The gap in r²SCAN is typically 20 to 30% too narrow, by our tests."], "caution": "Some of these results are doubtful; see the notes after them.", "values": {"host_band_gap_eV": 3.16, "stable_charges": [1, 0], "further_charges_may_be_stable": true, "transition_levels": [{"charges": "+1/0", "above_valence_band_eV": 3.12, "below_conduction_band_eV": 0.05, "kind": "shallow donor"}], "formation_energy_with_fermi_level_at_valence_band_top_eV": {"+1": -1.16, "0": 1.95}, "formation_energy_with_fermi_level_in_mid_gap_eV": 0.42, "growth_for_these_energies": {"favours_the_defect": "most", "chemical_potentials_from_elements_at_0_K_eV": {"N": -2.25, "C": -0.59}, "in_equilibrium_with": ["elemental Si", "solid Si₃N₄ from the Materials Project"]}}, "measured": ["Measured on SiC (10H): defect level below the conduction band 0.035 eV (single crystal, for N, donor, thermal ionization energy at nitrogen concentration about 3e18 cm-3).", "Measured on SiC (4H, P63mc): defect level below the conduction band 100 meV, or 0.1 eV (for N, donor, level D2).", "Measured on SiC (6H, P63mc): defect level below the conduction band 0.07 eV (single crystal, 1.5e+18 carriers per cm³, for N, donor, compensated n-type, Hall carrier concentration slope).", "Measured on SiC (6H, P63mc): defect level below the conduction band 142.4 meV (for N, donor, cubic site c2).", "Measured on SiC (6H, P63mc): defect level below the conduction band 125 meV (for N, donor, cubic-like site, Hall effect).", "Measured on SiC (6H, P63mc): defect level below the conduction band 85 meV, or 0.085 eV (for N, donor, shallowest level)."], "structure": {"cell": {"a": 3.075, "c": 5.048}, "sites": [["Si", "2b", "1/3", "2/3", 0], ["C", "2b", "1/3", "2/3", 0.3758]], "relaxed_in": "r²SCAN", "starting_structure": "a measured one from the Crystallography Open Database"}, "ground_state": {"method": "r²SCAN", "program": "our DFT code", "energy_above_hull_meV_per_atom": 0, "magnetic_order": "none"}, "notes_on_the_results": {"notes": ["Aligned by the mean electrostatic potential, HSE06's valence-band top lies 0.48 eV below r²SCAN's, and its conduction-band bottom 0.02 eV above r²SCAN's, whose gap is 2.66 eV with the supercell's settings. Unless it is said below, a deep level stays put while those edges move, so its depth changes by that edge's shift.", "With r²SCAN, VASP also relaxed the states that are stable or nearly so in a larger supercell, of 156 atoms whose images lie 12.2 Å apart, and corrected them likewise. That changed their energies by +0.01 eV at +1. The results include those changes, while the structures and any other state's energy are the first cell's. Counting from the valence-band top, the first cell alone gave (+1/0) shallow, about 0.048 eV from the conduction-band bottom by a hydrogen-like model.", "The level (+1/0) is shallow: no deeper state of its electron was found by a search that began in PBEsol, and a hydrogen-like model with a calculated band mass of 0.35 free-electron masses binds it by roughly 0.048 eV.", "At a charge of +1, it has 4 Si at 1.91 Å, where C had 4 Si at 1.89 Å.", "With the Fermi level at the valence-band top, the formation energy is 6.21 eV at a charge of −1. By these runs that charge is never stable, and in a larger cell the defect may not keep it.", "N₂ is taken as no richer than at 1000 K and 1 bar, and all else is at 0 K. With the Fermi level less than 1.16 eV above the valence-band top its energy is below zero, so it would form until it had pushed the Fermi level back.", "Another form of this crystal is 4 meV per atom lower, so this one may be unstable to a distortion that this supercell can't hold.", "The remaining notes are on the crystal's structure and ground state.", "Another structure of this formula is level with the crystal within the error of its estimate. The estimate rests on a stored DFT result in VASP's r²SCAN, shifted by a fit to the scale of our DFT code's r²SCAN. Only the shift depends on a structure that a learned potential relaxed."]}, "run_times": {"this_property": ["Our DFT code, r²SCAN single point (4 atoms, 320 k-points): 3 s on 4 vCPUs (AMD EPYC).", "Our DFT code, HSE06 single point with band energies (4 atoms, 320 k-points, bands at 1 k-point): 7 s on 16 vCPUs (AMD EPYC).", "Our DFT code, r²SCAN single point with band energies (4 atoms, 600 k-points, bands at 4 k-points): 3 s on 4 vCPUs (AMD EPYC).", "Our DFT code, r²SCAN DFPT Γ-point phonons, permittivity and Born charges with their ground state (4 atoms, 320 k-points, 320-point k-mesh for the density and further k-points of its own for the field's response): 12 s on 4 vCPUs (AMD EPYC).", "pydefect, finite-size charge corrections, 9 runs: 2 to 3 s each on 4 vCPUs (AMD EPYC), summing to 20 s.", "Its runs, timed or not, include those on the perfect crystal, and any on an element, but not those behind its hull of competing phases."]}}